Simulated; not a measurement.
{"formula": "ZrCoB4", "space_group": "Pbam", "property": "orbital make-up of the electronic states", "method": {"name": "r²SCAN, with Löwdin's projections of the states", "program": "our DFT code", "known_error": "In our tests on 61 crystals, our DFT code and VASP agreed within 0.05 eV on a centre and 1 point on a share nine times in ten, but another choice of orbitals often changes a share by 10 to 60% of itself, and typically moves a centre by 0.1 eV, or by 0.3 for an early metal's d and 0.7 for a metal's p."}, "notes": ["Our DFT code projects the states on free atoms' orbitals, made orthogonal by Löwdin's method, and our own script averages over energy, so counts and shares are approximate.", "A shell's centre is the mean energy of the middle 80% of its filled states, over all its element's atoms, and its marks are the means around their 10% and 90% points. Its count includes its share of the bonds, so a formally empty shell has one too.", "Energies are from the Fermi level, and states are counted down to −12 eV, or −17 for Zr 4d and B 2p. A shell may have gaps between its marks, so its centre is a mean and needn't be a level. Weight in a distant band can pull a mark far out, and the centre too.", "Densities of states are of both spins, and are converged to about 5%, except beside narrow peaks and in dips. Those at the Fermi level are averaged over about 0.1 eV, so beside a steep edge they take in its tail.", "The rest of the states lies in shells that aren't named, such as most elements' outer s, or in no orbital, as between the atoms. Most metals' empty p shells aren't projected on, so their neighbours' counts and shares take in part of that weight."], "structure": {"cell": {"a": 5.774, "b": 11.209, "c": 3.229}, "sites": [["Zr", "4g", 0.1284, 0.1512, 0], ["Co", "4g", 0.137, 0.411, 0], ["B", "4h", 0.0233, 0.6929, 0.5], ["B", "4h", 0.1137, 0.5471, 0.5], ["B", "4h", 0.1335, 0.9669, 0.5], ["B", "4h", 0.2118, 0.8131, 0.5]], "relaxed_in": "r²SCAN", "starting_structure": "a calculated one from the Open Quantum Materials Database"}, "values": {"filled_shells": {"Zr 4d": {"electrons_per_atom": 2.9, "centre_eV": -4.35, "lower_mark_eV": -9.7, "upper_mark_eV": -0.9}, "Co 3d": {"electrons_per_atom": 7.8, "centre_eV": -2.62, "lower_mark_eV": -5.3, "upper_mark_eV": -0.7}, "B 2p": {"electrons_per_atom": 2.6, "centre_eV": -5.56, "lower_mark_eV": -10.5, "upper_mark_eV": -2.2}}, "states_at_the_fermi_level_per_eV_per_atom": 0.31, "mean_states_per_eV_per_atom_in_ranges_from_the_fermi_level": {"−1.5 to 0 eV": 0.35, "−0.3 to 0 eV": 0.27, "0 to 0.3 eV": 0.37, "0 to 1.5 eV": 0.31}, "shares_at_the_fermi_level_percent": {"Co 3d": 51, "B 2p": 25, "Zr 4d": 21, "the rest": 3}, "states_at_the_fermi_level_per_eV_per_atom_of_its_element": {"Zr 4d": 0.4, "Co 3d": 0.94, "B 2p": 0.11}}, "ground_state": {"method": "r²SCAN", "program": "our DFT code", "energy_above_hull_meV_per_atom": 0, "magnetic_order": "none"}, "notes_on_the_results": {"notes": ["Within 1.5 eV of the Fermi level the density of states, per eV and atom and averaged over about 0.1 eV, is highest (0.55) at the lower end of that range. Within 1.5 eV of the Fermi level it is lowest (0.20) at +0.50 eV."]}, "run_times": {"this_property": ["Our DFT code, r²SCAN single point with density of states (24 atoms, 264 k-points, 1,440-point k-mesh for the density of states): 78 s on 16 vCPUs (Intel Xeon)."]}}